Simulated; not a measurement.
{"formula": "Ga8As7P", "space_group": "F-43m", "property": "point defect", "of": {"defect": "P vacancy"}, "method": {"name": "DD-RSH-CAM supercell at one k-point, with the atoms held where r²SCAN left them after a search in PBEsol, and corrected for its size", "program": "VASP 6.6.1, with our DFT code for the band gap and the permittivities, and pydefect 0.10.1 for the correction", "known_error": "Seven anion vacancies' levels were 0.2 eV from measured ones on average."}, "notes": ["Charges from +3 to +1 were calculated, in a supercell of 64 atoms whose images lie 11.3 Å apart. There, at one mean-value k-point, away from Γ, VASP relaxed six defect structures with PBEsol, and then, with r²SCAN, the best at each charge that the defect held. A relaxation stops, often at its first step in the second functional, once it is predicted to gain under 4 meV more in the first or 8 meV in the second, and that gain is counted. One that runs out of steps may have up to 50 meV left. The size correction (after Kumagai and Oba) uses a static permittivity of 13.2.", "The remaining notes are on the crystal's structure and ground state.", "The gap in r²SCAN is typically 20 to 30% too narrow, by our tests."], "caution": "Some of these results are doubtful; see the notes after them.", "values": {"host_band_gap_eV": 1.63, "stable_charges": null, "transition_levels": [{"charges": "+1/0", "above_valence_band_eV": null, "below_conduction_band_eV": null}]}, "structure": {"cell": {"a": 11.278}, "sites": [["Ga", "16e", 0.1251, 0.1251, 0.1251], ["Ga", "16e", 0.6227, 0.6227, 0.6227], ["As", "4a", 0, 0, 0], ["As", "24g", -0.0001, 0.25, 0.25], ["P", "4b", 0.5, 0.5, 0.5]], "relaxed_in": "r²SCAN", "starting_structure": "an ordered model of a disordered alloy, made by putting other elements into a structure from the Materials Project or the Crystallography Open Database and relaxing it with the learned potential PET-OMat"}, "ground_state": {"method": "r²SCAN", "program": "our DFT code", "energy_above_hull_meV_per_atom": 3, "magnetic_order": "none"}, "notes_on_the_results": {"notes": ["VASP then ran DD-RSH-CAM on one of the defect's structures and on the perfect cell, with the atoms held. Those are the states that were stable in r²SCAN or might become so, and the hybrid hasn't tested any other charge. The valence-band top is the perfect cell's highest level, moved by r²SCAN's step from its k-point to the true top, and the gap of 1.6 eV is DD-RSH-CAM's by our DFT code. DD-RSH-CAM's share of exact exchange falls from 100% at short range to 9% at long range, which is the inverse of the crystal's electronic permittivity, and is half way between at 0.4 Å.", "The study in r²SCAN has these doubts. A separate search, for the crystal's doping limits, found this defect lower, with a formation energy at the valence-band top of 3.73 eV at a charge of −1, 4.51 eV at −2 and 5.26 eV at −3. So which charges are stable isn't settled, nor is any level or energy that this undercuts. The hybrid ran only on its structures, so a level beside a charge of +1, 0, −1, −2 and −3 isn't settled here either.", "As the Fermi level rises through the gap, the defect's charge seems to go from +1 to 0. (+1/0) is shallow: no supercell had that charge, and a hydrogen-like model with a calculated band mass of 0.085 free-electron masses binds it by under 0.01 eV. No negative state was found to be stable in the gap.", "Counting from the valence-band top, the study from r²SCAN's energies, in HSE06's gap of 1.5 eV, has (+1/0) shallow, under 0.01 eV from the conduction-band bottom by a hydrogen-like model. Not all of that study's levels are settled.", "At a charge of +1, its 4 nearest Ga (at first 2.40 Å away) move by up to 0.6 Å outwards and 0.3 Å inwards.", "No run was made at a charge of 0, so a deeper state there isn't ruled out. No run was made at a negative charge, since the search stops where PBEsol shows no level of the defect's own for more electrons, so such a state isn't ruled out."]}, "run_times": {"this_property": ["Our DFT code, r²SCAN DFPT permittivity and Born charges with their ground state (16 atoms, 4×4×4 k-mesh, 7×7×7 k-mesh for the density and further k-points of its own for the field's response): 45 s on 16 vCPUs (AMD EPYC).", "Our DFT code, RPA@r²SCAN dielectric matrix at one q-point with its ground state (16 atoms, 1 k-point, 1,496 empty bands, 150 eV screening cutoff): 26 s on 16 vCPUs (AMD EPYC).", "Our DFT code, DD-RSH-CAM single point (16 atoms, 4×4×4 k-mesh): 71 s on 16 vCPUs (AMD EPYC).", "Our DFT code, r²SCAN single point (16 atoms, 3×3×3 k-mesh): 8 s on 4 vCPUs (AMD EPYC).", "Our DFT code, HSE06 single point (16 atoms, 4×4×4 k-mesh): 50 s on 16 vCPUs (AMD EPYC).", "Our DFT code, r²SCAN single point with band energies (16 atoms, 4×4×4 k-mesh, bands at 4 k-points): 12 s on 4 vCPUs (AMD EPYC).", "Our DFT code, r²SCAN DFPT Γ-point phonons, permittivity and Born charges with their ground state (16 atoms, 4×4×4 k-mesh, 7×7×7 k-mesh for the density and further k-points of its own for the field's response): 97 s on 16 vCPUs (AMD EPYC).", "pydefect, finite-size charge corrections, 8 runs: 2 to 3 s each on 4 vCPUs (Intel Xeon), summing to 17 s.", "Its runs, timed or not, include those on the perfect crystal, and the semilocal search for the defect's structures."]}}